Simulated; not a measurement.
{"formula": "Cs2BaSn2Se4", "space_group": "C2/m", "property": "band gap", "method": {"name": "HSE06, without phonons or spin–orbit coupling, but for the values that name the coupling", "program": "dft", "known_error": "In our tests on 150 semiconductors to which it gave 1 to 4 eV, HSE06 missed the measured gap by 0.3 eV on average, and was up to about 1 eV too narrow in ionic ones."}, "notes": ["HSE06's band edges were sought on its k-mesh, at points where the ground state's bands lie at or near their edges, and where its own levels pointed to a narrower gap. So a place that symmetry doesn't fix is usually taken from those bands, and is only rough.", "The change that spin–orbit coupling makes to the gap is from HSE06 made self-consistent with it.", "Coordinates of k are in the reciprocal axes of the conventional cell."], "structure": {"cell": {"a": 18.639, "b": 4.282, "c": 9.143, "beta": 118.42}, "sites": [["Cs", "4i", 0.1165, 0, 0.54], ["Ba", "2a", 0, 0, 0], ["Sn", "4i", 0.3014, 0, 0.9501], ["Se", "4i", 0.1929, 0, 0.243], ["Se", "4i", 0.449, 0, 0.2055]], "relaxed_in": "r²SCAN+rVV10", "starting_structure": "a calculated one from the Alexandria database"}, "values": {"band_gap_eV": 1.21, "gap_type": "indirect", "valence_top_at": "near k = (0, 0.1, 0)", "conduction_bottom_at": "Γ", "least_direct_gap_eV": 1.31, "least_direct_gap_at": "Γ", "band_gap_with_spin_orbit_eV": 1.18, "least_direct_gap_with_spin_orbit_eV": 1.28}, "ground_state": {"method": "r²SCAN+rVV10", "program": "dft", "energy_above_hull_meV_per_atom": 30, "band_gap_eV": 0.96, "band_gap_with_spin_orbit_eV": 0.94, "magnetic_order": "none"}, "notes_on_the_results": {"notes": ["At their nearest, the two edges' k-points lie 0.15 Å⁻¹ apart."]}, "run_times": {"this_property": ["HSE06 single point with band energies, 2 runs (9 atoms): 12 s (15 k-points, bands at 1 k-point) and 40 s (60 k-points, bands at 5 k-points) on 16 vCPUs (Intel Xeon).", "HSE06+SOC single point with band energies (9 atoms, 15 k-points, bands at 1 k-point): 55 s on 16 vCPUs (Intel Xeon).", "Together these used 29 vCPU-minutes."]}}